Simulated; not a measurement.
{"formula": "Ag2SnSiS4", "space_group": "Pmn2_1", "property": "refractive index and optical absorption", "method": {"name": "r²SCAN by independent particles, moved to HSE06's gap, without excitons, local fields, phonons or spin–orbit coupling", "program": "dft", "known_error": "In our tests on 54 crystals with direct gaps over 1.2 eV, it missed the refractive index measured below the gap by 3% on average, while Abbe numbers were about a quarter too high, and absorption near the edge was often only half the measured."}, "notes": ["The onsets share the error of HSE06's gap. In our tests on 80 compounds of Cu or Ag, HSE06 missed the measured gap by 0.35 eV on average, and was usually too narrow.", "Coordinates of k are in the reciprocal axes of the conventional cell.", "The remaining notes are on the crystal's structure and ground state.", "r²SCAN puts Cu's and Ag's filled d levels too high, so such a compound's gap is typically 0.6 to 1.1 eV too narrow, and can close."], "values": {"refractive_index_at_long_wavelengths": 2.61, "electronic_permittivity": 6.8, "refractive_index_at_589_nm": 2.83, "refractive_index_at_589_nm_by_polarisation": {"along a": 3.09, "along b": 2.65, "along c": 2.74}, "birefringence_at_long_wavelengths": 0.308, "birefringence_at_589_nm": 0.443, "abbe_number": null, "onset_of_direct_absorption_at_1_per_μm_eV": 2.95, "onset_above_band_gap_eV": 0.52, "onset_of_direct_absorption_at_10_per_μm_eV": 3.05, "direct_absorption_at_589_nm_per_μm": 0, "efficiency_of_an_ideal_solar_cell_0.5_μm_thick_by_direct_absorption_percent": 4.4}, "structure": {"cell": {"a": 9.064, "b": 6.502, "c": 6.184}, "sites": [["Ag", "4b", 0.2521, 0.2034, 0], ["Sn", "2a", 0, 0.2665, 0.4628], ["Si", "2a", 0, 0.6645, 1.0016], ["S", "2a", 0, 0.3521, 0.8879], ["S", "2a", 0, 0.6562, 0.3525], ["S", "4b", 0.1954, 0.8149, 0.9045]], "relaxed_in": "r²SCAN", "starting_structure": "a calculated one from the Alexandria database"}, "ground_state": {"method": "r²SCAN", "program": "dft", "energy_above_hull_meV_per_atom": 11, "magnetic_order": "none"}, "notes_on_the_results": {"notes": ["Every transition is moved up by 0.63 eV, which makes the least direct gap 2.71 eV, as in HSE06. The band gap in HSE06 is 2.43 eV, and without phonons nothing is absorbed between the two.", "The transition across r²SCAN's least direct gap, at the zone-boundary point k = (0, 0.5, 0), is forbidden or nearly so: its Kane energy 2|p|²/m is under 0.01 eV. The first transition at that point whose mean Kane energy is 1 eV or more lies 0.78 eV higher.", "Some polarisation reaches 1 per μm at 2.92 eV, and at 3.03 eV all of them do, a spread of 0.11 eV. By axis, it is first reached at 2.95 eV along a, 2.92 eV along b and 3.03 eV along c.", "Up to 10 eV, the mean ε₂, smoothed, has peaks of 7.7 at 3.9 eV and 9.3 at 5.6 eV.", "The mean index rises by 0.2312 from 656 to 486 nm, for an Abbe number of 7.9, which doesn't count, since the crystal absorbs at or near those wavelengths.", "Sunlight (AM1.5G) offers 7.1 mA/cm² above the band gap of 2.43 eV, of which a film 500 nm thick on a mirror, with no reflection at its front, absorbs 2.3 by direct transitions. With only the radiative loss of a perfect absorber with that gap, a film's efficiency would be 4.4%."]}, "run_times": {"this_property": ["HSE06 single point with band energies (16 atoms, 36 k-points, bands at 11 k-points): 67 s on 16 vCPUs (AMD EPYC).", "r²SCAN single point with independent-particle optics, 2 runs (16 atoms, 75 k-points): 50 s (1 k-point for the optics, 28 empty bands) and 11 min (68 empty bands) on 4 vCPUs (AMD EPYC).", "Together these used 63 vCPU-minutes."]}}